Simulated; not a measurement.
{"formula": "TiAuSi2", "space_group": "Cmcm", "property": "Mössbauer parameters", "of": {"nucleus": "197Au"}, "method": {"name": "r²SCAN", "program": "dft", "known_error": "Those of linear gold(I) were 11 to 38% too small, and those of square-planar gold(III) up to 1.9 mm/s off, most of all where the measured one is near zero."}, "notes": ["Spin–orbit coupling is left out, which can move the gradients at and beside Au. In our tests it moved some heavy elements' by next to nothing, and Bi's in Bi₂Se₃ by over half.", "The line was fitted to shifts from −1.47 to +2.45 mm/s, so one outside that range may be further off."], "values": {"sites": {"Au": {"isomer_shift_mm_per_s": null, "quadrupole_splitting_mm_per_s": -1.84, "Vzz_1e21_V_per_m2": -16.9, "asymmetry": 0.4, "Vzz_axis": "along b (towards a neighbouring Si)"}}}, "structure": {"cell": {"a": 3.574, "b": 18.811, "c": 3.74}, "sites": [["Ti", "4c", 0, 0.0681, 0.25], ["Au", "4c", 0, 0.3329, 0.25], ["Si", "4c", 0, 0.2035, 0.25], ["Si", "4c", 0, 0.4629, 0.25]], "relaxed_in": "r²SCAN", "starting_structure": "a calculated one from the Alexandria database"}, "ground_state": {"method": "r²SCAN", "program": "dft", "energy_above_hull_meV_per_atom": 98, "magnetic_order": "none"}, "notes_on_the_results": {"notes": ["The parameters are for atoms at rest. Velocities are for the γ ray of 77.3 keV. The splitting has the sign of eQVzz, for the ground level's tabulated quadrupole moment Q of +547 mb (Stone, IAEA, INDC(NDS)-0833, 2021).", "At Au the isomer shift comes out as +3.41 mm/s.", "By Löwdin's projections in the DFT code, Au's d orbitals hold 9.49 electrons, and dxy + dx²−y² − (dxz + dyz)/2 − dz² is +0.09, with z along the axis of Vzz. These counts move charge from anions to cations, so they compare only between sites with like neighbours, and to about 0.03 electron. A positive imbalance makes Vzz more positive, but uneven p orbitals, which aren't counted, often outweigh it.", "The isomer shift is against a source in Pt, from the density at the nucleus by a straight line that is fitted to the measured shifts of 12 sites. It misses those by nearly a fifth of their range, so the shift isn't given as a value."]}, "run_times": {"this_property": ["r²SCAN single point with electric field gradients (8 atoms, 3,250 k-points): 2.6 min on 4 vCPUs (Intel Xeon).", "r²SCAN single point with electric field gradients on a coarser k-mesh as a check (8 atoms, 1,620 k-points): 44 s on 4 vCPUs (Intel Xeon).", "r²SCAN single point (8 atoms, 720 k-points): 25 s on 4 vCPUs (Intel Xeon).", "Together these used 15 vCPU-minutes."]}}